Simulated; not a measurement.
{"subject": "Diffusion of Al as an interstitial, or on a site beside an interstitial Si atom, at charge +1, along the Σ3 (112)[1-10] symmetric tilt boundary of Si (diamond)", "series": ["Interstitials diffusing along the Σ3 (112)[1-10] symmetric tilt boundary of Si (diamond), in which the moving element or its charge changes", "Diffusion of Al as an interstitial, or on a site beside an interstitial Si atom, at charge +1, along grain boundaries of Si (diamond), in which the boundary changes"], "method": "Plane-wave PAW r²SCAN, at a cutoff of 300 eV, with no spin–orbit coupling, zero-point energy, tunnelling or entropy. The periodic cell has 224 sites and one defect, 10.2 Å from its images. Its size is fixed, as are the atoms at its second boundary, 15.9 Å away. The perfect crystal's cell has 216 sites, and meshes that are about as dense. A learned potential proposed the defect's forms and the hops between them, some of several atoms at once, within about 4.5 Å of the boundary. An optimiser of ours then relaxed on r²SCAN's forces the forms that might be lowest, and the forms and saddles of the lowest routes, aiming at 0.03 eV/Å, on 3 k-points and with a Gaussian smearing of 0.01 eV. Those runs had no spin. Hops in which atoms pass from site to site in a ring round the cell were left out. Each relaxed hop was traced from end to end, in steps that move no atom by more than about 0.7 Å, so a short one may have no points but its ends and its top. No frequencies were calculated. Each energy is a single point on 3 k-points, with a search for lower electronic states, extrapolated from a smearing of 0.01 eV. In the hybrids that search is the program's lighter one. The other methods are such single points on r²SCAN's deciding structures, on 3 k-points, scaled to their own volume of Si: HSE06 (300 eV, lengths × 0.999), DD-PBE0 (300 eV, lengths × 1.0024) and PBEsol (300 eV, lengths × 0.9978). Lengths, charges and moments are r²SCAN's. DD-PBE0 is a dielectric-dependent hybrid, whose share of exact exchange, 0.085, is one over r²SCAN's electronic permittivity of the host. The cell's charge is fixed, on a uniform background, with no correction for its images. Levels are means over the k-points, counted from the perfect crystal's valence edge. One with little share near the defect is the host's. The cell's charge bends the bands, and so shifts them by tenths of an eV or more. A route is a chain of hops that carries Al on without end, at least partly along the named direction, and its migration barrier is its highest point over that defect's lowest form. A guest and its vacancy or extra atom travel together, within about half the cell's width, so routes on which they part are left out. Each migration barrier counts from the lowest state in its own cell, so where the boundary binds the mover it can have a higher one than the crystal and still carry more.", "known_errors": "In random cases with a gap, a second search, twice as hard and on another potential, changed the easiest direction's value by 0.14 eV on average (10% of the mean value), and by over 0.1 eV in 2 of 12, and the other direction's by 0.05 eV on average (3% of the mean value), and by over 0.1 eV in 1 of 10. In tests, mostly of metals' grain boundaries, a new search in a cell of about twice the area changed the easiest direction's value by 0.15 eV on average (8% of the mean value), and by over 0.1 eV in 7 of 12, and the other direction's by 0.13 eV on average (6% of the mean value), and by over 0.1 eV in 3 of 11. One ordered boundary or interface at 0 K isn't a real one, which is more disordered and has many routes.", "lab_check": "Too few measurements could be compared to pass or fail our migration barriers in semiconductors. The mean error of r²SCAN was 1.39 eV for 5 activation energies of guests in polycrystalline Si, two of them of one guest (51% of their size, with 4 of ours too low). A dopant's measured one includes the cost of forming the defect that carries it, which a migration barrier doesn't. Counted instead from the dopant on its site, as we did only afterwards, As's two values are 30 and 33% too low.", "clean_boundary": {"method": "r²SCAN", "crystal": "diamond", "sigma": 3, "disorientation_deg": 60.0, "energy_J_m2": 0.426, "excess_volume_A": 0.39, "work_of_separation_J_m2": 2.94, "roomiest_hole_radius_A": 3.09, "roomiest_hole_radius_in_the_bulk_A": 2.36, "repeat_in_coincidence_cells": 2, "found_by": "A search of 14,208 trials on interatomic potentials, ranked by the learned PET-MAD, varied the grains' slide, the boundary's number of atoms and its repeat, at the crystal's composition. r²SCAN relaxed the lowest candidates, and this is the lowest of those that ended soundly, or the simplest that ties with it.", "potential's_drop_across_each_grain_of_this_cell_V": 0.13}, "gap_of_the_perfect_crystal_eV": {"r²SCAN": 0.77, "HSE06": 1.13, "DD-PBE0": 0.99, "PBEsol": 0.47}, "doubts": ["Some of these results are doubtful; see the notes after them."], "in_the_perfect_crystal": [{"defect": "Al as an interstitial, or on a site beside an interstitial Si atom", "searched": {"PET-MAD": {"starts": 78, "forms": 3, "paths": 33}, "r²SCAN": {"forms": 3, "paths": 1, "further_tops_looked_at": 1}}, "forms": [{"form": "A", "Al": {"neighbours_A": {"Si": [2.48, 2.48, 2.48, 2.48, 2.76, 2.76, 2.76, 2.76, 2.77, 2.77]}, "next_atom_beyond_those_A": 4.53, "Voronoi_volume_A3": 15.8, "from_the_nearest_Si_site_A": 2.35, "Bader_charge_e": 1.63}, "levels": {"r²SCAN": {"highest_filled": {"eV": 0.26, "share_near_the_defect": 0.41}, "lowest_empty": {"eV": 0.91, "share_near_the_defect": 0.12}}, "HSE06": {"highest_filled": {"eV": 0.42, "share_near_the_defect": 0.43}, "lowest_empty": {"eV": 1.27, "share_near_the_defect": 0.12}}}, "over_the_lowest_form_eV": {"r²SCAN": 0.0}}, {"form": "B", "Al": {"neighbours_A": {"Si": [2.35, 2.37, 2.56, 2.56, 2.56]}, "next_atom_beyond_those_A": 3.67, "Voronoi_volume_A3": 21.0, "from_the_nearest_Si_site_A": 0.33, "Bader_charge_e": 1.9}, "Si_atom_farthest_off_a_site": {"neighbours_A": {"Al": [2.37], "Si": [2.58, 2.58, 2.58, 2.59, 2.59, 2.59, 2.96, 2.96, 2.96]}, "next_atom_beyond_those_A": 4.36, "Voronoi_volume_A3": 16.0, "from_the_nearest_Si_site_A": 2.03}, "Al_to_that_A": 2.37, "host_atoms_well_off_their_sites": 1, "levels": {"r²SCAN": {"highest_filled": {"eV": -0.17, "share_near_the_defect": 0.05}, "lowest_empty": {"eV": 0.88, "share_near_the_defect": 0.19}}}, "over_the_lowest_form_eV": {"r²SCAN": 0.49}}], "main_hops": [{"hop": 1, "between_forms": ["A", "B"], "atoms_that_move_A": [["Al", 2.27], ["Si", 2.0]], "Al_at_the_top": {"neighbours_A": {"Si": [2.4, 2.51, 2.62, 2.71, 2.71, 2.72, 2.72, 2.98, 2.98]}, "next_atom_beyond_those_A": 3.27, "Voronoi_volume_A3": 17.6, "moment_muB": 0.15}, "levels": {"r²SCAN": {"highest_filled": {"eV": 0.17, "share_near_the_defect": 0.51}, "lowest_empty": {"eV": 0.54, "share_near_the_defect": 0.55}}, "HSE06": {"highest_filled": {"eV": 0.34, "share_near_the_defect": 0.54}, "lowest_empty": {"eV": 0.84, "share_near_the_defect": 0.57}}}, "top_over_its_two_ends_eV": {"r²SCAN": [1.21, 0.71]}, "top_over_the_lowest_form_eV": {"r²SCAN": 1.21}}], "lowest_route_in_any_direction": {"hops_in_a_repeat": 2, "repeat_A": 3.85, "highest_hop": 1, "migration_barrier_eV": {"r²SCAN": 1.21, "HSE06": 1.22, "DD-PBE0": 1.2, "PBEsol": 1.17}}}], "at_the_boundary": [{"defect": "Al as an interstitial, or on a site beside an interstitial Si atom", "searched": {"PET-MAD": {"starts": 357, "forms": 122, "paths": 532}, "r²SCAN": {"forms": 20, "paths": 11, "further_tops_looked_at": 37}}, "forms": [{"form": "A", "Al": {"height_A": 0.13, "neighbours_A": {"Si": [2.73, 2.79, 2.8, 2.91, 2.91, 3.15, 3.43]}, "next_atom_beyond_those_A": 3.48, "Voronoi_volume_A3": 25.5, "from_the_nearest_Si_site_A": 2.7}, "levels": {"r²SCAN": {"highest_filled": {"eV": -0.36, "share_near_the_defect": 0.01}, "lowest_empty": {"eV": 0.83, "share_near_the_defect": 0.34}}, "HSE06": {"highest_filled": {"eV": -0.35, "share_near_the_defect": 0.01}, "lowest_empty": {"eV": 1.2, "share_near_the_defect": 0.34}}}, "over_the_lowest_form_eV": {"r²SCAN": 0.0}}, {"form": "B", "Al": {"height_A": 1.76, "neighbours_A": {"Si": [2.64, 2.64, 2.65, 2.66, 2.82, 2.83, 2.87, 2.97, 3.04, 3.05, 3.09]}, "next_atom_beyond_those_A": 4.13, "Voronoi_volume_A3": 19.4, "from_the_nearest_Si_site_A": 2.55}, "levels": {"r²SCAN": {"highest_filled": {"eV": -0.04, "share_near_the_defect": 0.45}, "lowest_empty": {"eV": 1.01, "share_near_the_defect": 0.22}}}, "over_the_lowest_form_eV": {"r²SCAN": 0.62}}, {"form": "C", "Al": {"height_A": 2.18, "neighbours_A": {"Si": [2.49, 2.59, 2.59, 2.65, 2.68, 2.96, 2.98, 3.05, 3.07, 3.09, 3.17]}, "next_atom_beyond_those_A": 3.82, "Voronoi_volume_A3": 19.0, "from_the_nearest_Si_site_A": 2.3}, "levels": {"r²SCAN": {"highest_filled": {"eV": -0.04, "share_near_the_defect": 0.48}, "lowest_empty": {"eV": 0.94, "share_near_the_defect": 0.35}}}, "over_the_lowest_form_eV": {"r²SCAN": 0.93}}, {"form": "D", "Al": {"height_A": 0.73, "neighbours_A": {"Si": [2.37, 2.4, 2.53, 2.58, 2.6]}, "next_atom_beyond_those_A": 3.43, "Voronoi_volume_A3": 20.5, "from_the_nearest_Si_site_A": 0.4}, "Si_atom_farthest_off_a_site": {"height_A": 1.5, "neighbours_A": {"Al": [2.4], "Si": [2.58, 2.63, 2.69, 2.74, 2.77, 2.85, 3.07]}, "next_atom_beyond_those_A": 3.13, "Voronoi_volume_A3": 19.1, "from_the_nearest_Si_site_A": 2.0}, "Al_to_that_A": 2.4, "host_atoms_well_off_their_sites": 1, "levels": {"r²SCAN": {"highest_filled": {"eV": -0.36, "share_near_the_defect": 0.02}, "lowest_empty": {"eV": 0.86, "share_near_the_defect": 0.39}}}, "over_the_lowest_form_eV": {"r²SCAN": 1.36}}], "main_hops": [{"hop": 1, "between_forms": ["one that isn't listed", "one that isn't listed"], "atoms_that_move_A": [["Al", 2.43]], "Al_at_the_top": {"height_A": 2.0, "neighbours_A": {"Si": [2.62, 2.64, 2.66, 2.67, 2.69, 2.72, 2.76]}, "next_atom_beyond_those_A": 3.52, "Voronoi_volume_A3": 21.9, "moment_muB": -0.02}, "levels": {"r²SCAN": {"highest_filled": {"eV": -0.07, "share_near_the_defect": 0.5}, "lowest_empty": {"eV": 0.67, "share_near_the_defect": 0.51}}}, "top_over_the_lowest_form_eV": {"r²SCAN": 1.06}}, {"hop": 2, "between_forms": ["one that isn't listed", "C"], "atoms_that_move_A": [["Al", 1.91]], "Al_at_the_top": {"height_A": 1.99, "neighbours_A": {"Si": [2.53, 2.56, 2.59, 2.68, 2.68, 2.71, 2.82, 3.09]}, "next_atom_beyond_those_A": 3.58, "Voronoi_volume_A3": 19.5, "moment_muB": -0.01}, "levels": {"r²SCAN": {"highest_filled": {"eV": 0.02, "share_near_the_defect": 0.52}, "lowest_empty": {"eV": 0.71, "share_near_the_defect": 0.56}}, "HSE06": {"highest_filled": {"eV": 0.11, "share_near_the_defect": 0.53}, "lowest_empty": {"eV": 1.05, "share_near_the_defect": 0.56}}}, "top_over_the_lowest_form_eV": {"r²SCAN": 1.13}}, {"hop": 3, "between_forms": ["B", "C"], "atoms_that_move_A": [["Al", 2.04]], "Al_at_the_top": {"height_A": 2.01, "neighbours_A": {"Si": [2.5, 2.53, 2.57, 2.68, 2.68, 2.73, 2.84, 3.1]}, "next_atom_beyond_those_A": 3.64, "Voronoi_volume_A3": 19.5, "moment_muB": -0.01}, "levels": {"r²SCAN": {"highest_filled": {"eV": 0.03, "share_near_the_defect": 0.51}, "lowest_empty": {"eV": 0.72, "share_near_the_defect": 0.53}}, "HSE06": {"highest_filled": {"eV": 0.14, "share_near_the_defect": 0.53}, "lowest_empty": {"eV": 1.06, "share_near_the_defect": 0.54}}}, "top_over_its_two_ends_eV": {"r²SCAN": [0.56, 0.24]}, "top_over_the_lowest_form_eV": {"r²SCAN": 1.17}}, {"hop": 4, "between_forms": ["B", "D"], "atoms_that_move_A": [["Al", 2.51], ["Si", 1.96]], "Al_at_the_top": {"height_A": 1.08, "neighbours_A": {"Si": [2.42, 2.45, 2.55]}, "next_atom_beyond_those_A": 2.9, "Voronoi_volume_A3": 20.6}, "levels": {"r²SCAN": {"highest_filled": {"eV": 0.02, "share_near_the_defect": 0.6}, "lowest_empty": {"eV": 0.49, "share_near_the_defect": 0.56}}, "HSE06": {"highest_filled": {"eV": 0.09, "share_near_the_defect": 0.62}, "lowest_empty": {"eV": 0.8, "share_near_the_defect": 0.58}}}, "top": "A saddle that converged only to 0.08 eV/Å.", "top_over_its_two_ends_eV": {"r²SCAN": [1.54, 0.8]}, "top_over_the_lowest_form_eV": {"r²SCAN": 2.16}}], "lowest_route_along_[1-10]": {"hops_in_a_repeat": 4, "repeat_A": {"[1-10]": 7.7, "[11-1]": 0.0}, "highest_hop": 3, "migration_barrier_eV": {"r²SCAN": 1.17, "HSE06": 1.25, "DD-PBE0": 1.12, "PBEsol": 1.06}}, "lowest_route_along_[11-1]": {"hops_in_a_repeat": 6, "repeat_A": {"[1-10]": 3.85, "[11-1]": 9.43}, "highest_hop": 4, "migration_barrier_eV": {"r²SCAN": 2.16, "HSE06": 2.31, "DD-PBE0": 2.16, "PBEsol": 2.08}}}], "result": {"in the perfect crystal": {"migration_barrier_eV": {"r²SCAN": 1.21, "HSE06": 1.22, "DD-PBE0": 1.2, "PBEsol": 1.17}}, "along [1-10]": {"migration_barrier_eV": {"r²SCAN": 1.17, "HSE06": 1.25, "DD-PBE0": 1.12, "PBEsol": 1.06}}, "along [11-1]": {"migration_barrier_eV": {"r²SCAN": 2.16, "HSE06": 2.31, "DD-PBE0": 2.16, "PBEsol": 2.08}}, "easiest_direction_less_the_perfect_crystal_eV": {"r²SCAN": -0.03, "HSE06": 0.03, "DD-PBE0": -0.08, "PBEsol": -0.11}, "agreement": "In DD-PBE0 and PBEsol the migration barrier is lower along the boundary. In r²SCAN and HSE06 the difference is within 0.05 eV of zero. They span 0.14 eV, or 127% of the largest. A charged cell gives no segregation energy, so this doesn't say whether the boundary carries more or less than the crystal. A barrier can be higher only because the defect is bound.", "log10_rates": {"about": "The common logarithm of (kT/h) exp(−E/kT), per second, with that migration barrier as E. The prefactor is assumed, and entropies and correlation are left out, so it may be off by a few powers of ten. It's for a defect that is already there.", "at_400_C": {"easiest direction": {"r²SCAN": 4.4, "HSE06": 3.8, "DD-PBE0": 4.8, "PBEsol": 5.2, "spread": 1.4}, "perfect crystal": {"r²SCAN": 4.1, "HSE06": 4.0, "DD-PBE0": 4.2, "PBEsol": 4.4, "spread": 0.4}}, "at_1000_C": {"easiest direction": {"r²SCAN": 8.8, "HSE06": 8.5, "DD-PBE0": 9.0, "PBEsol": 9.2, "spread": 0.7}, "perfect crystal": {"r²SCAN": 8.6, "HSE06": 8.6, "DD-PBE0": 8.7, "PBEsol": 8.8, "spread": 0.2}}}}, "structures": {"of": "Al as an interstitial, or on a site beside an interstitial Si atom, at the boundary, relaxed in r²SCAN", "cell_A": [[11.549, 9.4297, 0.0], [-3.8497, 9.4297, 0.0], [0.0, 0.0, 31.8957]], "boundary_at_z_A": 15.95, "symbols": "Si Si Si Si Si Si Si Si Si Si Si Si Si Si Si Si Si Si Si Si Si Si Si Si Si Si Si Si Si Si Si Si Si Si Si Si Si Si Si Si Si Si Si Si Si Si Si Si Si Si Si Si Si Si Si Si Si Si Si Si Si Si Si Si Si Si Si Si Si Si Si Si Si Si Si Si Si Si Si Si Si Si Si Si Si Si Si Si Si Si Si Si Si Si Si Si Si Si Si Si Si Si Si Si Si Si Si Si Si Si Si Si Si Si Si Si Si Si Si Si Si Si Si Si Si Si Si Si Si Si Si Si Si Si Si Si Si Si Si Si Si Si Si Si Si Si Si Si Si Si Si Si Si Si Si Si Si Si Si Si Si Si Si Si Si Si Si Si Si Si Si Si Si Si Si Si Si Si Si Si Si Si Si Si Si Si Si Si Si Si Si Si Si Si Si Si Si Si Si Si Si Si Si Si Si Si Si Si Si Si Si Si Si Si Si Si Si Si Si Si Si Si Si Si Al", "lowest_form_A": [[4.71, 0.81, 0.08], [1.07, 0.82, 0.08], [6.74, 2.03, 0.44], [2.89, 2.27, 0.5], [4.88, 6.32, 1.68], [8.6, 6.32, 1.68], [5.51, 8.61, 1.72], [7.97, 8.61, 1.73], [6.74, 3.99, 31.01], [2.89, 4.15, 31.02], [4.86, 5.39, 31.42], [8.62, 5.39, 31.42], [8.56, 10.24, 0.08], [4.92, 10.25, 0.08], [10.59, 11.46, 0.44], [6.74, 11.7, 0.5], [8.73, 15.75, 1.68], [12.44, 15.75, 1.68], [9.36, 18.04, 1.72], [11.82, 18.04, 1.73], [10.59, 13.42, 31.01], [6.74, 13.58, 31.02], [8.71, 14.82, 31.42], [12.47, 14.82, 31.42], [6.74, 2.99, 2.67], [2.89, 3.18, 2.69], [2.89, 5.58, 2.73], [6.74, 5.37, 2.77], [0.99, 2.33, 3.81], [4.79, 2.33, 3.82], [4.89, 9.41, 3.86], [8.58, 9.41, 3.88], [10.6, 8.64, 4.9], [2.89, 6.28, 4.97], [6.73, 6.22, 4.99], [6.72, 8.59, 5.08], [8.67, 3.12, 6.02], [4.81, 3.11, 6.04], [8.67, 5.47, 6.08], [4.8, 5.47, 6.1], [6.74, 2.34, 7.12], [2.88, 2.32, 7.13], [10.61, 9.41, 7.17], [6.72, 9.39, 7.28], [8.68, 8.61, 8.29], [8.67, 6.26, 8.3], [4.81, 6.25, 8.32], [4.79, 8.6, 8.38], [6.75, 3.13, 9.33], [2.87, 3.12, 9.34], [6.75, 5.5, 9.44], [2.88, 5.49, 9.45], [4.82, 2.31, 10.36], [0.96, 2.27, 10.41], [8.68, 9.4, 10.5], [4.81, 9.37, 10.65], [6.77, 6.3, 11.68], [2.85, 6.29, 11.69], [6.81, 8.66, 11.75], [10.52, 8.66, 11.78], [4.78, 3.19, 12.49], [8.68, 3.02, 12.56], [4.82, 5.51, 12.71], [8.66, 5.38, 12.72], [2.94, 2.43, 13.72], [6.67, 2.44, 13.68], [3.55, 0.14, 13.92], [6.02, 0.13, 13.91], [4.78, 5.42, 15.06], [8.67, 5.29, 15.06], [6.69, 4.05, 15.47], [2.91, 4.03, 15.48], [6.82, 8.63, 16.03], [10.47, 8.61, 16.03], [4.82, 7.37, 16.41], [8.65, 7.16, 16.45], [6.68, 3.12, 17.64], [2.93, 3.11, 17.63], [5.98, 0.8, 17.7], [3.53, 0.81, 17.68], [4.82, 6.42, 18.63], [8.66, 6.26, 18.64], [8.68, 3.86, 18.71], [4.79, 4.04, 18.73], [10.56, 7.09, 19.77], [6.76, 7.09, 19.78], [6.67, 0.01, 19.82], [2.96, 0.02, 19.84], [0.95, 0.79, 20.86], [8.66, 3.15, 20.94], [4.82, 3.19, 20.95], [4.82, 0.82, 21.03], [2.88, 6.3, 21.98], [6.74, 6.31, 22.0], [2.88, 3.95, 22.04], [6.75, 3.96, 22.06], [4.8, 7.08, 23.08], [8.67, 7.1, 23.09], [0.94, 0.02, 23.13], [4.83, 0.03, 23.24], [2.86, 0.82, 24.24], [2.88, 3.17, 24.26], [6.74, 3.18, 24.29], [6.76, 0.83, 24.35], [4.8, 6.3, 25.29], [8.68, 6.3, 25.3], [4.8, 3.93, 25.4], [8.67, 3.94, 25.41], [6.73, 7.12, 26.31], [10.59, 7.16, 26.36], [2.87, 0.03, 26.45], [6.75, 0.06, 26.61], [4.78, 3.13, 27.64], [8.69, 3.13, 27.65], [4.74, 0.76, 27.7], [1.03, 0.77, 27.73], [6.74, 6.23, 28.44], [2.89, 6.42, 28.55], [6.74, 3.91, 28.66], [2.89, 4.06, 28.68], [8.59, 7.0, 29.67], [4.89, 7.0, 29.67], [7.97, 9.28, 29.87], [5.51, 9.28, 29.88], [10.59, 12.42, 2.67], [6.74, 12.61, 2.69], [6.74, 15.01, 2.73], [10.59, 14.8, 2.77], [4.84, 11.76, 3.81], [8.64, 11.76, 3.82], [8.74, 18.84, 3.86], [12.43, 18.84, 3.88], [14.44, 18.06, 4.9], [6.74, 15.71, 4.97], [10.58, 15.65, 4.99], [10.57, 18.02, 5.08], [12.52, 12.55, 6.02], [8.66, 12.54, 6.04], [12.52, 14.9, 6.08], [8.65, 14.9, 6.1], [10.6, 11.77, 7.12], [6.73, 11.75, 7.13], [14.46, 18.84, 7.17], [10.57, 18.82, 7.28], [12.54, 18.04, 8.29], [12.52, 15.69, 8.31], [8.66, 15.68, 8.33], [8.64, 18.03, 8.39], [10.6, 12.56, 9.33], [6.73, 12.56, 9.33], [10.6, 14.92, 9.44], [6.73, 14.92, 9.45], [8.66, 11.74, 10.36], [4.81, 11.7, 10.39], [12.53, 18.82, 10.5], [8.65, 18.8, 10.65], [10.61, 15.72, 11.68], [6.71, 15.73, 11.69], [10.66, 18.09, 11.75], [14.38, 18.09, 11.76], [8.66, 12.62, 12.49], [12.5, 12.44, 12.59], [8.66, 14.94, 12.71], [12.5, 14.8, 12.73], [6.81, 11.86, 13.72], [10.5, 11.86, 13.72], [7.43, 9.57, 13.91], [9.89, 9.57, 13.92], [8.66, 14.86, 15.06], [12.5, 14.72, 15.06], [10.53, 13.46, 15.48], [6.78, 13.46, 15.47], [10.67, 18.04, 16.03], [14.33, 18.02, 16.03], [8.64, 16.82, 16.39], [12.47, 16.58, 16.45], [10.51, 12.54, 17.62], [6.8, 12.53, 17.63], [9.89, 10.24, 17.67], [7.43, 10.24, 17.68], [8.66, 15.86, 18.62], [12.5, 15.68, 18.65], [12.49, 13.28, 18.69], [8.66, 13.48, 18.73], [14.41, 16.51, 19.76], [10.6, 16.52, 19.78], [10.51, 9.45, 19.82], [6.82, 9.45, 19.84], [4.81, 10.22, 20.86], [12.5, 12.58, 20.93], [8.66, 12.63, 20.94], [8.68, 10.26, 21.04], [6.73, 15.74, 21.98], [10.59, 15.74, 22.0], [6.73, 13.38, 22.05], [10.59, 13.39, 22.06], [8.65, 16.52, 23.08], [12.52, 16.53, 23.09], [4.79, 9.44, 23.13], [8.68, 9.46, 23.24], [6.71, 10.25, 24.25], [6.73, 12.6, 24.27], [10.59, 12.61, 24.29], [10.61, 10.26, 24.35], [8.64, 15.73, 25.29], [12.53, 15.73, 25.29], [8.65, 13.36, 25.4], [12.52, 13.37, 25.4], [10.58, 16.55, 26.31], [14.44, 16.58, 26.36], [6.72, 9.46, 26.46], [10.6, 9.49, 26.61], [8.63, 12.56, 27.64], [12.54, 12.56, 27.64], [8.59, 10.2, 27.71], [4.88, 10.2, 27.73], [10.59, 15.66, 28.44], [6.74, 15.85, 28.55], [10.59, 13.34, 28.66], [6.74, 13.49, 28.68], [12.43, 16.42, 29.67], [8.74, 16.42, 29.67], [11.82, 18.71, 29.87], [9.36, 18.71, 29.88], [8.09, 1.53, 15.82]], "top_of_the_easiest_route_A": [[4.71, 0.81, 0.08], [1.07, 0.82, 0.08], [6.74, 2.03, 0.44], [2.89, 2.27, 0.5], [4.88, 6.32, 1.68], [8.6, 6.32, 1.68], [5.51, 8.61, 1.72], [7.97, 8.61, 1.73], [6.74, 3.99, 31.01], [2.89, 4.15, 31.02], [4.86, 5.39, 31.42], [8.62, 5.39, 31.42], [8.56, 10.24, 0.08], [4.92, 10.25, 0.08], [10.59, 11.46, 0.44], [6.74, 11.7, 0.5], [8.73, 15.75, 1.68], [12.44, 15.75, 1.68], [9.36, 18.04, 1.72], [11.82, 18.04, 1.73], [10.59, 13.42, 31.01], [6.74, 13.58, 31.02], [8.71, 14.82, 31.42], [12.47, 14.82, 31.42], [6.73, 2.99, 2.67], [2.89, 3.18, 2.69], [2.89, 5.57, 2.73], [6.74, 5.37, 2.77], [0.99, 2.33, 3.81], [4.78, 2.33, 3.82], [4.89, 9.41, 3.86], [8.58, 9.41, 3.88], [10.59, 8.64, 4.9], [2.89, 6.28, 4.97], [6.73, 6.22, 4.98], [6.72, 8.59, 5.07], [8.66, 3.12, 6.02], [4.8, 3.11, 6.04], [8.67, 5.47, 6.08], [4.8, 5.46, 6.09], [6.74, 2.33, 7.11], [2.87, 2.32, 7.13], [10.6, 9.41, 7.17], [6.71, 9.39, 7.28], [8.68, 8.61, 8.29], [8.67, 6.26, 8.3], [4.79, 6.24, 8.31], [4.78, 8.59, 8.36], [6.75, 3.12, 9.32], [2.87, 3.12, 9.34], [6.75, 5.48, 9.39], [2.88, 5.48, 9.45], [4.81, 2.31, 10.36], [0.96, 2.27, 10.42], [8.68, 9.41, 10.5], [4.77, 9.36, 10.61], [6.78, 6.3, 11.65], [2.86, 6.3, 11.69], [6.79, 8.71, 11.73], [10.5, 8.66, 11.78], [4.82, 3.2, 12.48], [8.64, 2.9, 12.59], [4.82, 5.52, 12.71], [8.7, 5.24, 12.68], [2.97, 2.45, 13.72], [6.64, 2.41, 13.73], [3.57, 0.15, 13.92], [6.03, 0.13, 13.93], [4.83, 5.46, 15.06], [8.71, 5.16, 15.13], [6.68, 4.0, 15.48], [2.95, 4.05, 15.48], [6.83, 8.67, 16.06], [10.47, 8.61, 16.04], [4.81, 7.41, 16.4], [8.66, 7.14, 16.48], [6.67, 3.11, 17.65], [2.96, 3.12, 17.63], [6.04, 0.82, 17.68], [3.59, 0.83, 17.69], [4.82, 6.45, 18.63], [8.65, 6.24, 18.69], [8.66, 3.84, 18.7], [4.82, 4.07, 18.74], [10.57, 7.1, 19.77], [6.76, 7.11, 19.8], [6.66, 0.02, 19.82], [2.98, 0.03, 19.84], [0.96, 0.8, 20.86], [8.66, 3.15, 20.95], [4.82, 3.21, 20.95], [4.83, 0.84, 21.04], [2.89, 6.31, 21.98], [6.74, 6.32, 22.01], [2.88, 3.96, 22.05], [6.75, 3.96, 22.06], [4.8, 7.09, 23.09], [8.68, 7.11, 23.1], [0.95, 0.02, 23.13], [4.84, 0.04, 23.24], [2.87, 0.82, 24.25], [2.88, 3.17, 24.27], [6.75, 3.18, 24.29], [6.76, 0.84, 24.36], [4.8, 6.3, 25.3], [8.68, 6.31, 25.3], [4.8, 3.94, 25.4], [8.68, 3.94, 25.41], [6.74, 7.12, 26.32], [10.59, 7.16, 26.37], [2.87, 0.03, 26.46], [6.75, 0.06, 26.62], [4.78, 3.13, 27.64], [8.7, 3.13, 27.65], [4.74, 0.77, 27.71], [1.04, 0.77, 27.74], [6.74, 6.23, 28.44], [2.89, 6.42, 28.55], [6.74, 3.92, 28.66], [2.89, 4.07, 28.68], [8.59, 7.0, 29.67], [4.89, 7.0, 29.67], [7.97, 9.28, 29.87], [5.51, 9.28, 29.88], [10.58, 12.42, 2.67], [6.74, 12.61, 2.69], [6.74, 15.01, 2.73], [10.58, 14.8, 2.77], [4.84, 11.76, 3.81], [8.64, 11.76, 3.82], [8.74, 18.84, 3.86], [12.42, 18.84, 3.88], [14.44, 18.06, 4.89], [6.74, 15.71, 4.97], [10.58, 15.65, 4.99], [10.57, 18.02, 5.08], [12.51, 12.55, 6.02], [8.66, 12.54, 6.04], [12.52, 14.9, 6.08], [8.65, 14.9, 6.1], [10.6, 11.77, 7.13], [6.73, 11.75, 7.13], [14.45, 18.83, 7.15], [10.56, 18.82, 7.28], [12.53, 18.04, 8.29], [12.52, 15.69, 8.3], [8.66, 15.68, 8.33], [8.63, 18.03, 8.39], [10.6, 12.56, 9.33], [6.72, 12.55, 9.33], [10.6, 14.93, 9.44], [6.73, 14.91, 9.44], [8.67, 11.75, 10.36], [4.81, 11.69, 10.38], [12.52, 18.83, 10.5], [8.65, 18.8, 10.66], [10.63, 15.74, 11.68], [6.72, 15.73, 11.68], [10.66, 18.1, 11.76], [14.36, 18.09, 11.77], [8.68, 12.64, 12.48], [12.51, 12.44, 12.6], [8.68, 14.96, 12.71], [12.52, 14.8, 12.74], [6.81, 11.97, 13.72], [10.51, 11.87, 13.74], [7.39, 9.71, 13.92], [9.87, 9.56, 13.93], [8.7, 14.9, 15.06], [12.53, 14.72, 15.07], [10.56, 13.48, 15.48], [6.88, 13.47, 15.52], [10.7, 18.07, 16.04], [14.33, 18.05, 16.04], [8.67, 16.85, 16.4], [12.51, 16.6, 16.45], [10.53, 12.55, 17.63], [6.82, 12.55, 17.67], [9.88, 10.25, 17.68], [7.44, 10.27, 17.74], [8.67, 15.88, 18.63], [12.51, 15.69, 18.65], [12.52, 13.29, 18.69], [8.68, 13.5, 18.75], [14.41, 16.53, 19.77], [10.62, 16.54, 19.78], [10.51, 9.46, 19.82], [6.82, 9.46, 19.88], [4.8, 10.23, 20.88], [12.51, 12.59, 20.94], [8.68, 12.64, 20.96], [8.69, 10.27, 21.05], [6.74, 15.74, 21.98], [10.6, 15.75, 22.0], [6.74, 13.39, 22.05], [10.61, 13.4, 22.06], [8.66, 16.52, 23.09], [12.53, 16.54, 23.09], [4.79, 9.45, 23.14], [8.69, 9.47, 23.25], [6.72, 10.26, 24.25], [6.74, 12.6, 24.27], [10.6, 12.62, 24.29], [10.62, 10.27, 24.36], [8.65, 15.73, 25.29], [12.53, 15.74, 25.3], [8.66, 13.37, 25.4], [12.53, 13.38, 25.41], [10.59, 16.55, 26.32], [14.44, 16.59, 26.37], [6.72, 9.46, 26.46], [10.6, 9.49, 26.62], [8.63, 12.56, 27.64], [12.55, 12.56, 27.65], [8.59, 10.2, 27.71], [4.88, 10.2, 27.73], [10.59, 15.66, 28.44], [6.74, 15.86, 28.55], [10.59, 13.34, 28.66], [6.74, 13.5, 28.68], [12.44, 16.43, 29.67], [8.74, 16.43, 29.67], [11.82, 18.71, 29.87], [9.36, 18.71, 29.88], [7.8, 7.25, 13.94]]}, "notes_on_the_results": {"doubts": ["For Al as an interstitial, or on a site beside an interstitial Si atom, in the perfect crystal: the final single point at its highest point in any direction is magnetic, which lowers it by 0.11 eV in r²SCAN, and it wasn't relaxed in that state."]}, "run_times": ["search for forms and paths on the learned potential PET-MAD (225 atoms): 10,326 s on 16 vCPUs (AMD EPYC 9755).", "r²SCAN relaxations of forms, paths and saddles in the DFT code, 56 runs (225 atoms): 15 to 140 s each on one H100.", "search for forms and paths on the learned potential PET-MAD, 13 runs (217 to 225 atoms): 6 to 3,500 s each on 8 vCPUs (AMD EPYC, AMD EPYC 9755, Intel Xeon).", "r²SCAN single point, with a search for lower electronic states, in the DFT code, 13 runs (216 to 225 atoms): 214 to 3,990 s each on 8 vCPUs (AMD EPYC, AMD EPYC 9755).", "HSE06 stresses of the perfect crystal, for its lattice, in the DFT code (2 atoms): 7 s on 16 vCPUs (AMD EPYC).", "HSE06 single point, with a search for lower electronic states, in the DFT code, 6 runs (216 to 225 atoms): 23 to 36 s each on one H100.", "r²SCAN electronic permittivity of the perfect crystal (2 atoms): 3 s on 16 vCPUs (AMD EPYC).", "DD-PBE0 stresses of the perfect crystal, for its lattice, in the DFT code (2 atoms): 12 s on 16 vCPUs (AMD EPYC).", "DD-PBE0 single point, with a search for lower electronic states, in the DFT code, 6 runs (217 to 225 atoms): 24 to 31 s each on one H100.", "PBEsol stresses of the perfect crystal, for its lattice, in the DFT code (2 atoms): 3 s on 16 vCPUs (AMD EPYC).", "PBEsol single point, with a search for lower electronic states, in the DFT code, 8 runs (216 to 225 atoms): 182 to 697 s each on 8 vCPUs (AMD EPYC, AMD EPYC 9755).", "r²SCAN band edges of the perfect crystal (2 atoms): 3 s on 16 vCPUs (AMD EPYC).", "HSE06 band edges of the perfect crystal (2 atoms): 5 s on 16 vCPUs (AMD EPYC).", "DD-PBE0 band edges of the perfect crystal (2 atoms): 5 s on 16 vCPUs (AMD EPYC).", "PBEsol band edges of the perfect crystal (2 atoms): 3 s on 16 vCPUs (AMD EPYC).", "r²SCAN relaxations of forms, paths and saddles in the DFT code, 15 runs (217 atoms): 162 to 1,382 s each on 8 vCPUs (AMD EPYC, Intel Xeon).", "HSE06 single point, with a search for lower electronic states, in the DFT code, 2 runs (217 atoms): 24 to 36 s each on one H200.", "DD-PBE0 single point, with a search for lower electronic states, in the DFT code, 2 runs (216 to 217 atoms): 28 to 45 s each on one H200."]}